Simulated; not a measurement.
{"formula": "Sm2Fe17H3", "space_group": "R-3m", "property": "plasma frequency and Fermi velocity", "method": {"name": "r²SCAN", "program": "Our DFT code and BoltzTraP2 26.3.1", "known_error": "In our tests on 28 metals, its plasma frequencies missed the measured ones by 13% in the median and were mostly too high, most of all in the magnets Fe and FeSn, at 1.7 and 2.6 times the measured."}, "notes": ["BoltzTraP2 interpolated the bands from 663 irreducible k-points. The sums over the Fermi surface are at 300 K, without spin–orbit coupling. The plasma frequency is Drude's, unscreened. All electrons are taken to have one mean free path λ, which isn't calculated. Correlations that make electrons heavier are left out.", "These are the figures of the magnetic order that is given, and can change much with that order.", "The remaining notes are on the crystal's structure and ground state.", "Sm is calculated as trivalent, with its 4f electrons held in the core, so their moment and levels are left out. Its PAW file is pslibrary's, regenerated with an added f projector that was set by agreement with VASP.", "r²SCAN can give a metal moments that are too large, or that the real one lacks, and can choose the wrong order.", "r²SCAN puts the magnetic metals Cr, Fe and Co too low in energy beside many of their compounds, so this crystal's energy above the hull may be too high."], "structure": {"cell": {"a": 8.643, "c": 12.499}, "sites": [["Sm", "6c", 0, 0, 0.3395], ["Fe", "6c", 0, 0, 0.0958], ["Fe", "9d", 0.5, 0, 0.5], ["Fe", "18f", 0.2859, 0, 0], ["Fe", "18h", 0.1649, 0.8351, 0.1758], ["H", "9e", 0.5, 0, 0]], "relaxed_in": "r²SCAN", "starting_structure": "a calculated one from the Materials Project"}, "values": {"plasma_frequency_eV": 2.9, "rms_fermi_velocity_1e5_m_per_s": 2.8, "resistivity_times_mean_free_path_1e-16_ohm_m2": 20.9, "lowest_plasma_frequency_eV": 2.74, "highest_plasma_frequency_eV": 3.2, "resistivity_times_mean_free_path_along_best_axis_1e-16_ohm_m2": 16.5, "resistivity_times_mean_free_path_along_worst_axis_1e-16_ohm_m2": 24.1, "spin_polarisation_of_current_percent": 63}, "ground_state": {"method": "r²SCAN", "program": "our DFT code", "energy_above_hull_meV_per_atom": 126, "magnetic_order_without_4f_moments": "ferromagnetic"}, "notes_on_the_results": {"notes": ["The plasma frequency is 2.74 eV in the ab plane and 3.20 along c, with a root mean square of 2.90.", "The resistivity times λ is 24.1 × 10⁻¹⁶ Ω m² in the ab plane and 16.5 along c, with a harmonic mean of 20.9.", "The mean plasma frequency is 2.62 eV for the majority spin and 1.25 eV for the minority spin, which add in squares. In these sums the two spins have 0.14 and 0.36 states per eV and atom, with root-mean-square velocities of 4.76 and 1.43 × 10⁵ m/s. With one relaxation time, the current's spin polarisation is 63%, in favour of the majority spin."]}, "run_times": {"this_property": ["Our DFT code, r²SCAN single point with band energies, 13 runs (22 atoms, 400 k-points, spin-polarised): from 48 s (bands at 144 k-points) to 1.9 min (bands at 221 k-points) on 16 vCPUs (AMD EPYC), summing to 19 min.", "BoltzTraP2, band interpolation and Boltzmann transport, 4 runs (22 atoms, 20 bands): from 5 s (44 irreducible k-points) to 9 s (663 irreducible k-points) on 4 vCPUs (Intel Xeon), summing to 25 s.", "Together these used 5.0 vCPU-hours."]}}